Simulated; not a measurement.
{"formula": "Ca5(PO4)3Cl", "space_group": "P6_3/m", "property": "relaxed structure and formation energy", "method": {"name": "r²SCAN", "program": "dft", "known_error": "On oxides and halides in our tests, it missed measured formation enthalpies by 0.07 eV per atom and volumes by 1% on average. Its competing phases and elements may have used any of our builds. Put on one zero, their energies agreed within 0.13 meV per atom in nine of ten, but about one magnetic run in fifty ended in another state."}, "notes": ["A learned potential took the relaxation's first steps, and DFT finished it. No distortion of lower symmetry was looked for, except any that an order of spins or orbitals brings, so the crystal may be unstable against one.", "The hull is built from a list of measured and predicted phases of these elements, in the same method. Most of those were relaxed by a learned potential and then loosely by DFT, which in a few left the potential's cell as it was.", "A label such as Ca1 counts that element's sites, in the structure's order.", "The formation energy is relative to fcc Ca, black P (measured enthalpies usually start from red P or else from white P, which lies higher), O₂ molecules and Cl₂ molecules.", "The gap in r²SCAN is typically 20 to 30% too narrow, by our tests."], "structure": {"cell": {"a": 9.709, "c": 6.674}, "sites": [["Ca", "4f", "1/3", "2/3", 0.0046], ["Ca", "6h", 0.2627, 0.0167, 0.25], ["P", "6h", 0.4121, 0.3792, 0.25], ["O", "6h", 0.1458, 0.6472, 0.25], ["O", "6h", 0.5344, 0.131, 0.25], ["O", "12i", 0.0855, 0.3554, 0.5644], ["Cl", "2b", 0, 0, 0]], "relaxed_in": "r²SCAN", "before_relaxation": {"source": "a calculated one from the Materials Project", "space_group": "P6_3/m", "cell": {"a": 9.672, "c": 6.683}, "sites": [["Ca", "4f", "1/3", "2/3", 0.0046], ["Ca", "6h", 0.2602, 0.0137, 0.25], ["P", "6h", 0.4125, 0.3795, 0.25], ["O", "6h", 0.1458, 0.6471, 0.25], ["O", "6h", 0.5333, 0.1304, 0.25], ["O", "12i", 0.0854, 0.3557, 0.5651], ["Cl", "2b", 0, 0, 0]]}}, "values": {"formation_energy_eV_per_atom": -3.145, "energy_above_hull_meV_per_atom": 0, "cohesive_energy_eV_per_atom": 5.81, "band_gap_eV": 6.18, "gap_is_direct": false, "least_direct_gap_eV": 6.32, "density_g_per_cm3": 3.17, "volume_Å3_per_atom": 12.97, "magnetic_order": "none", "dimensions_of_bonding": 3, "is_polar": false, "nearest_neighbours_Å": {"P–O": 1.53, "Ca–O": 2.29, "Ca–Cl": 2.98}, "neighbours": {"Ca1": "9 O (3 at 2.39, 3 at 2.42 and 3 at 2.80 Å)", "Ca2": "6 O (5 at 2.29 to 2.49 and 1 at 3.18 Å) and 2 Cl at 2.98 Å [1 more O at 3.39 Å]", "P": "4 O (1 at 1.53, 2 at 1.54 and 1 at 1.55 Å)", "O1": "1 P at 1.53 Å and 3 Ca (2 at 2.39 and 1 at 3.18 Å)", "O2": "1 P at 1.55 Å and 3 Ca (1 at 2.29 and 2 at 2.42 Å)", "O3": "1 P at 1.54 Å and 3 Ca (1 at 2.34, 1 at 2.49 and 1 at 2.80 Å)", "Cl": "6 Ca at 2.98 Å"}, "shortest_distances_of_other_pairs_Å": {"Ca–P": 3.06, "Ca–Ca": 3.28}, "lowest_mixture_of_other_formulas": [{"formula": "Ca3(PO4)2", "space_group": "R3", "share_of_atoms": 0.619, "formation_energy_eV_per_atom": -3.138, "structure_is_from": "the Materials Project"}, {"formula": "Ca2(PO4)Cl", "space_group": "Pbcm", "share_of_atoms": 0.381, "formation_energy_eV_per_atom": -3.111, "structure_is_from": "the Materials Project"}], "energy_above_that_mixture_meV_per_atom": -17}, "measured": ["Measured: density 3.178 g/cm³ (chlorapatite, 298 K, X-ray diffraction).", "Measured: density 3.185 g/cm³ (chlorapatite, from X-ray cell).", "Measured on Ca10(PO4)6Cl2 (apatite): formation enthalpy -13322 kJ/mol.", "Measured on Ca10(PO4)6Cl2 (chloroapatite): formation enthalpy -13272 kJ/mol (298 K, synthetic).", "Measured: volume 12.80 Å³/atom (diffraction)."], "notes_on_the_results": {"notes": ["Through its 9 O, Ca1 shares faces with 2 Ca, edges with 6 Ca and 3 P, and corners with 3 P. Through its 6 O and 2 Cl, Ca2 shares edges with 10 Ca and 1 P, and corners with 2 Ca and 4 P. Through its 4 O, P shares edges with 3 Ca, and corners with 6 Ca.", "Another structure of this formula, in space group P2_1/c, is level with the crystal, and has nearly the same volume.", "The relaxed crystal is itself among the listed phases, one from the Materials Project, and the Materials Project or the COD lists a sample in its space group.", "No moments survive from a start with parallel spins.", "The band gap is indirect, from M to Γ. The least direct gap lies at Γ."]}, "run_times": {"relaxation_and_ground_state": ["The learned potential PET-MAD, first guess at the structure, which DFT may not use (42 atoms): 18 s on 4 vCPUs (AMD EPYC).", "r²SCAN single point, 2 runs (42 atoms): 15 s (36 k-points, spin-polarised) and 15 s (96 k-points) on 16 vCPUs (AMD EPYC).", "r²SCAN relaxation (42 atoms, 36 k-points, 5 steps): 18 s on 16 vCPUs (AMD EPYC).", "r²SCAN single point with band energies, 3 runs (42 atoms, 36 k-points): from 17 s (bands at 14 k-points) to 31 s (bands at 48 k-points) on 16 vCPUs (AMD EPYC), summing to 66 s.", "Together these used 32 vCPU-minutes."]}}